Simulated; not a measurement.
{"formula": "Ca2IrGe2", "space_group": "C2/m", "property": "relaxed structure and formation energy", "method": {"name": "r²SCAN", "program": "dft", "known_error": "On alloys and other crystals with few anions or none in our tests, it missed measured formation enthalpies by 0.05 eV per atom and volumes by 1.5% on average. Its competing phases and elements may have used any of our builds. Put on one zero, their energies agreed within 0.13 meV per atom in nine of ten, but about one magnetic run in fifty ended in another state."}, "notes": ["A learned potential took the relaxation's first steps, and DFT finished it. No distortion of lower symmetry was looked for, except any that an order of spins or orbitals brings, so the crystal may be unstable against one.", "The values with spin–orbit coupling rest on a further run, with no atom moved. All the others leave it out.", "The hull is built from a list of measured and predicted phases of these elements, in the same method. Most of those were relaxed by a learned potential and then loosely by DFT, which in a few left the potential's cell as it was.", "In our tests the cohesive energies of 22 transition metals missed by 0.4 eV per atom on average, and a compound carries its elements' errors in proportion.", "The states at the Fermi level are averaged over about 0.1 eV.", "A label such as Ca1 counts that element's sites, in the structure's order.", "The formation energy is relative to fcc Ca, fcc Ir and diamond Ge.", "Our list of phases has no other structure of this formula, so none was compared."], "values": {"formation_energy_eV_per_atom": -0.756, "energy_above_hull_meV_per_atom": 0, "cohesive_energy_eV_per_atom": 4.57, "band_gap_eV": 0.0, "states_at_fermi_level_per_eV_per_atom": 0.35, "unenhanced_sommerfeld_coefficient_mJ_per_K2_per_mol_of_atoms": 0.82, "density_g_per_cm3": 6.47, "volume_Å3_per_atom": 21.43, "magnetic_order": "none", "formation_energy_with_spin_orbit_eV_per_atom": -0.75, "band_gap_with_spin_orbit_eV": 0.0, "states_at_fermi_level_with_spin_orbit_per_eV_per_atom": 0.35, "dimensions_of_bonding": 3, "is_polar": false, "nearest_neighbours_Å": {"Ir–Ge": 2.47, "Ca–Ge": 2.96}, "neighbours": {"Ca1": "7 Ge at 3.00 to 3.46 Å, 4 Ir (1 at 3.15, 2 at 3.17 and 1 at 3.24 Å) and 4 Ca (1 at 3.59 and 3 at 3.72 Å)", "Ca2": "6 Ge at 2.96 to 3.34 Å, 2 Ir at 3.33 Å and 4 Ca (1 at 3.52 and 3 at 3.72 Å)", "Ir": "4 Ge (2 at 2.47, 1 at 2.48 and 1 at 2.57 Å), 6 Ca at 3.15 to 3.33 Å and 2 Ir at 3.26 Å", "Ge1": "3 Ir (2 at 2.47 and 1 at 2.48 Å), 1 Ge at 2.93 Å and 5 Ca (1 at 2.96, 2 at 3.09 and 2 at 3.24 Å) [1 more Ca at 3.46 Å]", "Ge2": "1 Ir at 2.57 Å, 1 Ge at 2.61 Å (Ir–Ge–Ge 118°) and 7 Ca at 3.00 to 3.34 Å"}, "lowest_mixture_of_other_formulas": [{"formula": "CaGe", "space_group": "Cmcm", "share_of_atoms": 0.4, "formation_energy_eV_per_atom": -0.757, "structure_is_from": "the Materials Project"}, {"formula": "Ca3Ir4Ge4", "space_group": "I-43m", "share_of_atoms": 0.367, "formation_energy_eV_per_atom": -0.747, "structure_is_from": "the Materials Project"}, {"formula": "Ca3Ir2Ge2", "space_group": "Pbcm", "share_of_atoms": 0.233, "formation_energy_eV_per_atom": -0.767, "structure_is_from": "Alexandria"}], "energy_above_that_mixture_meV_per_atom": -1}, "structure": {"cell": {"a": 10.996, "b": 4.326, "c": 10.36, "beta": 119.57}, "sites": [["Ca", "4i", 0.0053, 0, 0.1761], ["Ca", "4i", 0.1838, 0, 0.6091], ["Ir", "4i", 0.2757, 0, 0.1288], ["Ge", "4i", 0.3481, 0, 0.937], ["Ge", "4i", 0.4935, 0, 0.6226]], "relaxed_in": "r²SCAN", "before_relaxation": {"source": "a calculated one from the Open Quantum Materials Database", "space_group": "C2/m", "cell": {"a": 11.034, "b": 4.361, "c": 10.42, "beta": 119.46}, "sites": [["Ca", "4i", 0.0054, 0, 0.1762], ["Ca", "4i", 0.1844, 0, 0.6088], ["Ir", "4i", 0.2759, 0, 0.1297], ["Ge", "4i", 0.3492, 0, 0.937], ["Ge", "4i", 0.493, 0, 0.6228]]}}, "notes_on_the_results": {"notes": ["The relaxed crystal is itself among the listed phases, one from OQMD.", "No lower state came from starting with parallel or opposed spins."]}, "run_times": {"relaxation_and_ground_state": ["The learned potential PET-MAD, first guess at the structure, which DFT may not use (10 atoms): 16 s on 4 vCPUs (AMD EPYC).", "r²SCAN single point, 2 runs (10 atoms): 13 s (160 k-points, light settings) and 16 s (48 k-points, spin-polarised) on 4 vCPUs (AMD EPYC).", "r²SCAN single point, 8 runs: from 9 s (10 atoms, 160 k-points, spin-polarised, light settings) to 23 s (20 atoms, 80 k-points, spin-polarised, light settings) on 16 vCPUs (AMD EPYC), summing to 2.0 min.", "r²SCAN relaxation (10 atoms, 200 k-points, 6 steps): 15 s on 16 vCPUs (AMD EPYC).", "r²SCAN single point with band energies (10 atoms, 240 k-points, bands at 315 k-points): 24 s on 16 vCPUs (AMD EPYC).", "r²SCAN single point with density of states (10 atoms, 100 k-points, 800-point k-mesh for the density of states): 16 s on 16 vCPUs (AMD EPYC).", "r²SCAN+SOC single point with density of states (10 atoms, 100 k-points, 800-point k-mesh for the density of states): 63 s on 16 vCPUs (AMD EPYC).", "Together these used 66 vCPU-minutes."]}}